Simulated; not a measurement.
{"layers_of": "F", "formula": "F", "series": "Only the coverage changes.", "face": "Rh(111)", "about": "Part of a network of reactions for the thermal atomic layer deposition of Rh on itself. The slab was cut from the crystal at rev-vdW-DF2's lattice (a = 3.811 Å), and is 6.6 Å thick, with its lowest 50% of atoms held. In rev-vdW-DF2's tests of this slab with Cl, CO and an adatom, a finer k-mesh than the energies' moved an energy of adsorption by up to 0.01 eV (0.6%), a wider cell (where the site was the same) by 0.04 eV (2.1%), and more held layers by 0.06 eV (3.0%), where the percentages are of those energies' mean size. The clean slab has no moment in rev-vdW-DF2, but r²SCAN+rVV10 has a magnetic state that is 3 meV an atom lower, which isn't used.", "method": "Plane-wave PAW DFT in our DFT code. rev-vdW-DF2 made the structures and vibrations, from starts that learned potentials proposed, and r²SCAN+rVV10, optB88-vdW and RPBE are single points on those structures. optB88-vdW is close kin to rev-vdW-DF2, so their agreement shows little. RPBE has no dispersion, so it binds large fragments too weakly, to the slab and to each other. A star marks what is adsorbed. Energies are electronic, with no zero-point energy unless they say so. PET-MAD ran with D3 dispersion. The slab is Rh64, with its lowest 32 atoms held, in a cell of 1.01 nm² by 22.5 Å, with a dipole correction. Its k-mesh is 2×2 shifted for structures and 3×3 shifted for energies, which are extrapolated from a Gaussian smearing of 0.2 eV. Each energy had a search for lower electronic states. rev-vdW-DF2's also tested for a magnet, and the other methods have spin only where it found one. Each layer is the lowest that was found with every copy whole and touching the slab, and with no atom of the slab over about 1.8 Å from its site. It has to repeat with the cell, so an order that doesn't fit is missed. Copies may not come within bonding distance, of about 1.25 single bonds, except by metal, Si or B atoms, or as bare P. Nothing here tests a layer against breaking up, or against a compound of the film.", "known_errors": ["Against 9 binding energies of H, O and small molecules on Ru, Rh and Ir, derived from measurements, the mean absolute error was 0.33 eV (29% of the mean size) in rev-vdW-DF2, 0.49 (43%) in r²SCAN+rVV10, 0.33 (29%) in optB88-vdW and 0.29 (25%) in RPBE. In rev-vdW-DF2, all of them were too strong. RPBE's error is mostly that of NH₃ and two alkanes, which it binds too weakly or not at all. In rev-vdW-DF2, 7 differences between them of over 0.2 eV (0.61 on average) were 25% off, and 100% had the right sign. So rev-vdW-DF2 missed our pass mark (0.2 eV and 25%, with differences under 50% off and 85% right in sign). Trends between faces are barely tested. No measured case had a halogen, a precursor or a large ligand, or was on Mo or a compound.", "Against the 7 densest layers seen in vacuum on Ru and Rh, the mean absolute error was 0.10 of a layer (17% of the mean size) in rev-vdW-DF2, 0.14 (23%) in r²SCAN+rVV10, 0.10 (17%) in optB88-vdW and 0.08 (14%) in RPBE. Ours end where one more molecule binds by under 30 kT, partly at assumed temperatures, and Cl's and Br's were 56% and 31% too dense in rev-vdW-DF2, though slow sticking may limit the measured ones. Against 2 measured falls of binding with coverage on Ru, the mean absolute error was 0.18 eV (41% of the mean size) in rev-vdW-DF2, 0.15 (34%) in r²SCAN+rVV10, 0.18 (40%) in optB88-vdW and 0.07 (16%) in RPBE. So rev-vdW-DF2 met our pass mark (20% in the layers, and 0.2 eV and 50% in the falls). No measured case was of a large ligand, or on Mo or a compound.", "For 42 random fragments and faces, a search twice as long from another seed differed by 0.010 eV a copy on average over 216 counts (4% of their mean change with coverage), and 0.24 at worst, where no atom of the slab had moved by over 0.8 Å. Where one had, it was 0.037 eV a copy on average over 69 counts (11% of their mean change with coverage), and 0.23 at worst.", "In 54 random cases with no spin in the narrower cells, VASP's r²SCAN+rVV10 gave the changes in a copy's mean energy with coverage within 0.011 eV of this program's on average (2.4% of their mean size), and 0.05 eV at worst."], "search": "At each count the learned potential PET-MAD began 64 to 96 relaxations, of ordered and random arrangements and of changes to the lowest. Another learned potential also ranked the lowest, with short anneals. DFT relaxed up to 4 of each count, and a lower one may exist.", "reaction": "½ F2(g) → F*", "how_to_read": "A further copy's energy is the mean for those added since the row before. Structures have z from the clean slab's highest atom. Only the last listed copy vibrates, with everything else still, and it needn't be a typical one.", "clean_face_in_rev-vdW-DF2": {"sides_Å": [[10.78, 0.0], [-5.39, 9.34]], "repeats_of_its_smallest_cell": 16, "work_function_eV": 5.43, "highest_atoms_Å": "Rh -0.01 0.00 -2.17; Rh -1.35 2.34 -2.17; Rh -2.70 4.67 -2.17; Rh -4.05 7.00 -2.17; Rh 2.69 0.00 -2.17; Rh 1.34 2.34 -2.17; Rh -0.01 4.67 -2.17; Rh -1.35 7.01 -2.17; Rh 5.38 0.00 -2.17; Rh 4.04 2.34 -2.17; Rh 2.69 4.67 -2.17; Rh 1.34 7.01 -2.17; Rh 8.08 0.00 -2.17; Rh 6.73 2.34 -2.17; Rh 5.38 4.67 -2.17; Rh 4.04 7.01 -2.17; Rh -0.01 1.56 0.00; Rh -1.35 3.89 0.00; Rh -2.70 6.23 0.00; Rh -4.05 8.56 0.00; Rh 2.69 1.56 0.00; Rh 1.34 3.89 0.00; Rh -0.01 6.23 0.00; Rh -1.36 8.56 0.00; Rh 5.38 1.56 0.00; Rh 4.04 3.89 0.00; Rh 2.69 6.23 0.00; Rh 1.34 8.56 0.00; Rh 8.08 1.56 0.00; Rh 6.73 3.89 0.00; Rh 5.38 6.23 0.00; Rh 4.03 8.56 0.00"}, "layers": [{"copies": 1, "per_nm²": 1.0, "each_further_copy_eV": {"rev-vdW-DF2": -2.59, "r²SCAN+rVV10": -2.89, "optB88-vdW": -2.63, "RPBE": -2.24, "range": "0.65 eV, 25% of their mean size (0.30 eV without RPBE)", "signs": "agree"}, "in_rev-vdW-DF2": {"copies_by_their_bonds": {"F to 3 Rh": 1}, "bonds_to_the_slab_Å": {"F–Rh": "2.24 to 2.25"}, "mean_bader_charge_e": -0.61, "work_function_eV": 5.6, "largest_move_of_a_slab_atom_Å": 0.04, "the_last_copy's_wavenumbers_cm-1": "114 120 325", "structure_Å": "F 2.68 3.12 1.60"}}, {"copies": 4, "per_nm²": 4.0, "each_further_copy_eV": {"rev-vdW-DF2": -2.59, "r²SCAN+rVV10": -2.9, "optB88-vdW": -2.64, "RPBE": -2.24, "range": "0.66 eV, 25% of their mean size (0.31 eV without RPBE)", "signs": "agree"}, "mean_of_all_copies_eV": {"rev-vdW-DF2": -2.59, "r²SCAN+rVV10": -2.9, "optB88-vdW": -2.63, "RPBE": -2.24}, "in_rev-vdW-DF2": {"copies_by_their_bonds": {"F to 3 Rh": 4}, "bonds_to_the_slab_Å": {"F–Rh": "2.22 to 2.24"}, "to_the_nearest_other_copy_Å": "5.39", "mean_bader_charge_e": -0.6, "work_function_eV": 6.06, "largest_move_of_a_slab_atom_Å": 0.09, "the_last_copy's_wavenumbers_cm-1": "125 133 333", "structure_Å": "F -0.01 7.79 1.60; F 8.07 3.12 1.60; F 5.38 7.79 1.60; F 2.68 3.12 1.60"}}, {"copies": 6, "per_nm²": 6.0, "each_further_copy_eV": {"rev-vdW-DF2": -2.46, "r²SCAN+rVV10": -2.68, "optB88-vdW": -2.5, "RPBE": -2.12, "range": "0.56 eV, 23% of their mean size (0.22 eV without RPBE)", "signs": "agree"}, "mean_of_all_copies_eV": {"rev-vdW-DF2": -2.55, "r²SCAN+rVV10": -2.83, "optB88-vdW": -2.59, "RPBE": -2.2}, "in_rev-vdW-DF2": {"copies_by_their_bonds": {"F to 2 Rh": 5, "F to 3 Rh": 1}, "bonds_to_the_slab_Å": {"F–Rh": "2.12 to 2.24"}, "to_the_nearest_other_copy_Å": "3.09 to 4.50", "mean_bader_charge_e": -0.58, "work_function_eV": 6.64, "largest_move_of_a_slab_atom_Å": 0.09, "the_last_copy_is_bonded": "F to 2 Rh", "the_last_copy's_wavenumbers_cm-1": "89 175 373", "structure_Å": "F 4.65 0.42 1.68; F 6.73 5.46 1.59; F 2.95 2.99 1.61; F 10.50 2.99 1.60; F 3.42 9.73 1.68; F 12.13 5.99 1.66"}}, {"copies": 8, "per_nm²": 7.9, "each_further_copy_eV": {"rev-vdW-DF2": -2.35, "r²SCAN+rVV10": -2.53, "optB88-vdW": -2.38, "RPBE": -2.05, "range": "0.48 eV, 21% of their mean size (0.18 eV without RPBE)", "signs": "agree"}, "mean_of_all_copies_eV": {"rev-vdW-DF2": -2.5, "r²SCAN+rVV10": -2.75, "optB88-vdW": -2.54, "RPBE": -2.16}, "in_rev-vdW-DF2": {"copies_by_their_bonds": {"F to 1 Rh": 4, "F to 3 Rh": 4}, "bonds_to_the_slab_Å": {"F–Rh": "1.92 to 2.21"}, "to_the_nearest_other_copy_Å": "3.12", "mean_bader_charge_e": -0.54, "work_function_eV": 7.49, "largest_move_of_a_slab_atom_Å": 0.08, "the_last_copy_is_bonded": "F to 1 Rh", "the_last_copy's_wavenumbers_cm-1": "87 89 510", "structure_Å": "F -0.02 1.57 1.92; F 5.37 1.57 1.92; F -0.01 7.78 1.54; F 2.68 3.12 1.54; F 5.38 7.78 1.54; F 2.67 6.24 1.92; F 8.07 3.12 1.54; F -2.72 6.24 1.92"}}, {"copies": 10, "per_nm²": 9.9, "each_further_copy_eV": {"rev-vdW-DF2": -2.0, "r²SCAN+rVV10": -2.22, "optB88-vdW": -2.03, "RPBE": -1.57, "range": "0.65 eV, 33% of their mean size (0.22 eV without RPBE)", "signs": "agree"}, "mean_of_all_copies_eV": {"rev-vdW-DF2": -2.4, "r²SCAN+rVV10": -2.65, "optB88-vdW": -2.44, "RPBE": -2.04}, "in_rev-vdW-DF2": {"copies_by_their_bonds": {"F to 2 Rh": 4, "F to 1 Rh": 3, "F to 3 Rh": 3}, "bonds_to_the_slab_Å": {"F–Rh": "1.91 to 2.35"}, "to_the_nearest_other_copy_Å": "2.88 to 3.05", "mean_bader_charge_e": -0.53, "work_function_eV": 7.8, "largest_move_of_a_slab_atom_Å": 0.09, "the_last_copy_is_bonded": "F to 2 Rh", "the_last_copy's_wavenumbers_cm-1": "97 174 393", "structure_Å": "F 5.09 7.44 1.63; F 1.88 0.39 1.66; F -0.05 3.78 1.66; F 5.28 1.44 1.91; F 2.47 6.23 1.89; F 0.00 7.80 1.55; F -2.62 6.29 1.92; F 2.85 3.27 1.58; F 9.54 0.84 1.56; F 7.74 3.08 1.60"}}, {"copies": 12, "per_nm²": 11.9, "each_further_copy_eV": {"rev-vdW-DF2": -1.91, "r²SCAN+rVV10": -2.12, "optB88-vdW": -1.94, "RPBE": -1.48, "range": "0.64 eV, 34% of their mean size (0.21 eV without RPBE)", "signs": "agree"}, "mean_of_all_copies_eV": {"rev-vdW-DF2": -2.32, "r²SCAN+rVV10": -2.56, "optB88-vdW": -2.35, "RPBE": -1.95}, "in_rev-vdW-DF2": {"copies_by_their_bonds": {"F to 2 Rh": 6, "F to 1 Rh": 4, "F to 3 Rh": 2}, "bonds_to_the_slab_Å": {"F–Rh": "1.90 to 2.19"}, "to_the_nearest_other_copy_Å": "2.77 to 2.94", "mean_bader_charge_e": -0.52, "work_function_eV": 8.14, "largest_move_of_a_slab_atom_Å": 0.09, "the_last_copy_is_bonded": "F to 2 Rh", "the_last_copy's_wavenumbers_cm-1": "119 170 384", "structure_Å": "F 5.44 1.56 1.89; F 5.41 7.78 1.52; F 10.83 1.56 1.89; F 0.39 4.82 1.66; F -2.56 6.14 1.87; F 0.01 7.78 1.52; F 8.10 -0.39 1.66; F 8.29 2.99 1.57; F 2.90 2.99 1.57; F 2.83 6.14 1.87; F 5.79 4.82 1.67; F 2.71 -0.39 1.66"}}, {"copies": 14, "per_nm²": 13.9, "each_further_copy_eV": {"rev-vdW-DF2": -1.39, "r²SCAN+rVV10": -1.58, "optB88-vdW": -1.41, "RPBE": -0.85, "range": "0.73 eV, 56% of their mean size (0.19 eV without RPBE)", "signs": "agree"}, "mean_of_all_copies_eV": {"rev-vdW-DF2": -2.18, "r²SCAN+rVV10": -2.42, "optB88-vdW": -2.22, "RPBE": -1.79}, "in_rev-vdW-DF2": {"copies_by_their_bonds": {"F to 1 Rh": 5, "F to 2 Rh": 5, "F to 3 Rh": 4}, "bonds_to_the_slab_Å": {"F–Rh": "1.88 to 2.33"}, "to_the_nearest_other_copy_Å": "2.52 to 2.81", "mean_bader_charge_e": -0.49, "work_function_eV": 8.38, "largest_move_of_a_slab_atom_Å": 0.12, "the_last_copy_is_bonded": "F to 2 Rh", "the_last_copy's_wavenumbers_cm-1": "225 256 407", "structure_Å": "F 9.30 0.86 1.55; F 1.36 0.85 1.53; F -2.57 7.71 1.52; F 2.65 6.32 1.88; F 6.31 2.58 1.67; F 6.97 -0.61 1.86; F 9.40 3.61 1.86; F -0.16 6.32 1.89; F 1.24 3.88 1.88; F 4.58 0.40 1.63; F 3.45 2.69 1.64; F 5.33 7.73 1.53; F 7.33 5.18 1.63; F 4.79 5.01 1.64"}}, {"copies": 16, "per_nm²": 15.9, "each_further_copy_eV": {"rev-vdW-DF2": -1.09, "r²SCAN+rVV10": -1.46, "optB88-vdW": -1.12, "RPBE": -0.37, "range": "1.09 eV, 108% of their mean size (0.37 eV without RPBE)", "signs": "agree"}, "mean_of_all_copies_eV": {"rev-vdW-DF2": -2.05, "r²SCAN+rVV10": -2.3, "optB88-vdW": -2.08, "RPBE": -1.61}, "in_rev-vdW-DF2": {"copies_by_their_bonds": {"F to 2 Rh": 16}, "bonds_to_the_slab_Å": {"F–Rh": "2.08"}, "to_the_nearest_other_copy_Å": "2.69", "mean_bader_charge_e": -0.5, "work_function_eV": 8.26, "largest_move_of_a_slab_atom_Å": 0.07, "the_last_copy's_wavenumbers_cm-1": "207 268 392", "structure_Å": "F 10.02 0.44 1.61; F 1.94 0.44 1.61; F -2.10 7.44 1.60; F 3.29 7.44 1.61; F 5.98 2.77 1.60; F 7.33 0.44 1.61; F 8.68 2.77 1.61; F 0.59 7.44 1.60; F 0.59 2.77 1.61; F 4.63 0.44 1.61; F 3.29 2.77 1.60; F 5.98 7.44 1.61; F 7.33 5.10 1.61; F 4.63 5.10 1.61; F -0.76 5.10 1.61; F 1.94 5.11 1.61"}}, {"copies": 18, "per_nm²": 17.9, "mean_of_all_copies_eV": {"rev-vdW-DF2": -1.78, "r²SCAN+rVV10": -2.01, "optB88-vdW": -1.81, "RPBE": -1.34}, "in_rev-vdW-DF2": {"copies_by_their_bonds": {"F to 2 Rh": 11, "F to 1 Rh": 6, "F to 3 Rh": 1}, "bonds_to_the_slab_Å": {"F–Rh": "1.88 to 2.34"}, "to_the_nearest_other_copy_Å": "2.28 to 2.53", "mean_bader_charge_e": -0.45, "work_function_eV": 8.56, "largest_move_of_a_slab_atom_Å": 0.9, "the_last_copy_is_bonded": "F to 2 Rh", "the_last_copy's_wavenumbers_cm-1": "289 323 453", "structure_Å": "F -2.96 7.58 1.44; F 1.25 3.98 1.81; F 0.05 8.38 1.55; F 7.55 2.46 1.86; F 5.53 3.90 2.46; F 5.58 6.35 1.85; F 3.35 0.36 1.64; F 1.17 1.49 1.62; F 3.54 5.24 1.55; F 3.40 2.81 1.62; F 10.81 -0.73 1.59; F 2.70 8.53 1.64; F 5.48 1.41 1.85; F 9.49 1.24 1.51; F -0.90 6.14 1.87; F 1.46 6.40 1.57; F -1.13 3.70 1.81; F 7.68 5.16 1.84"}}, {"copies": 20, "per_nm²": 19.9, "mean_of_all_copies_eV": {"rev-vdW-DF2": -1.49, "r²SCAN+rVV10": -1.73, "optB88-vdW": -1.53, "RPBE": -1.03}, "in_rev-vdW-DF2": {"copies_by_their_bonds": {"F to 1 Rh": 8, "F to 3 Rh": 8, "F to 2 Rh": 4}, "bonds_to_the_slab_Å": {"F–Rh": "1.88 to 2.35"}, "to_the_nearest_other_copy_Å": "2.16 to 2.28", "mean_bader_charge_e": -0.44, "work_function_eV": 8.54, "largest_move_of_a_slab_atom_Å": 0.57, "the_last_copy_is_bonded": "F to 1 Rh", "the_last_copy's_wavenumbers_cm-1": "215 382 533", "structure_Å": "F -3.34 5.86 2.31; F 5.22 6.13 1.84; F 7.92 1.47 1.84; F 6.06 0.39 1.58; F 3.37 5.06 1.58; F -1.19 5.54 1.51; F 3.77 0.62 1.45; F 2.42 2.96 1.45; F 0.16 3.21 1.51; F -2.54 7.88 1.51; F -4.69 8.19 2.32; F -0.65 1.19 2.32; F 3.88 8.47 1.84; F 1.07 5.29 1.45; F 2.02 7.39 1.58; F 1.51 0.87 1.51; F -0.27 7.62 1.45; F 4.72 2.72 1.58; F -2.00 3.52 2.32; F 6.57 3.80 1.84"}}], "denser_layers": "With 21 copies PET-MAD's relaxations left no such layer: one of the slab's atoms left its site (18 starts); two copies came within bonding distance (10 starts); a copy rose out of contact with the slab (4 starts). DFT didn't try that count. ", "lower_structures": ["In rev-vdW-DF2, with 20 in the cell, a start in which one of the slab's atoms left its site ended 4.06 eV a cell lower, so that layer is at best metastable."], "whether_the_methods_agree_on_further_copies": {"margin_eV": 0.05, "on_each_member's_sign": {"agree": 8, "disagree": 0}, "on_each_pair's_order": {"agree": 27, "disagree": 0, "too_close_to_tell": 1}}, "doubts": ["Some of these results are doubtful; see the notes after them."], "notes_on_the_results": {"doubts": ["With 18 in the cell, atoms of the slab move by up to 0.9 Å, which the listed structures don't show. So those energies include a lifting of atoms or a rebuilding of the face, which wasn't searched for itself. They can lie several eV a cell above the lowest, so no further copy's energy is listed between such a row and the next."]}, "run_times": ["a search for a fragment's layers with the learned potential PET-MAD (88 atoms): 1,709 s on 16 vCPUs (AMD EPYC).", "anneals by molecular dynamics, and relaxations with a learned potential, and not DFT, 10 runs (65 to 84 atoms): 103 to 142 s each on one shared H100.", "relaxations with a learned potential, and not DFT, 10 runs (65 to 84 atoms): 1 to 2 s each on one shared H100.", "rev-vdW-DF2 relaxation of a slab in our DFT code, 38 runs (64 to 84 atoms): 26 to 163 s each on 16 vCPUs (AMD EPYC).", "rev-vdW-DF2 single point on a slab in our DFT code, with a search for lower electronic states, 12 runs (64 to 84 atoms): 21 to 517 s each on 16 vCPUs (AMD EPYC, Intel Xeon).", "r²SCAN+rVV10 single point on a slab in our DFT code, with a search for lower electronic states, 11 runs (64 to 84 atoms): 99 to 180 s each on 16 vCPUs (AMD EPYC).", "optB88-vdW single point on a slab in our DFT code, with a search for lower electronic states, 11 runs (64 to 84 atoms): 33 to 52 s each on 16 vCPUs (AMD EPYC).", "RPBE single point on a slab in our DFT code, with a search for lower electronic states, 11 runs (64 to 84 atoms): 26 to 42 s each on 16 vCPUs (AMD EPYC).", "rev-vdW-DF2 force constants of an adsorbate by finite differences in our DFT code, 10 runs (65 to 84 atoms): 53 to 81 s each on 16 vCPUs (AMD EPYC)."]}